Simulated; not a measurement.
{"material": "amorphous Lu₀.₇Y₀.₃O₁.₂₉N₀.₁₄ on GaN", "family": "amorphous insulators on GaN and silicon carbide", "design": {"channel": "GaN", "host": "Lu", "guest": "Y", "share": 0.3, "nitrogen": 0.1}, "what": "one periodic stack of amorphous Lu₀.₇Y₀.₃O₁.₂₉N₀.₁₄ and GaN(0001), with two interfaces", "formula": "Ga120Lu30Y13H18N127O63", "method": "Quenched from the melt with the learned potential PET-MAD, and partly relaxed in r²SCAN with the channel's inner planes held. The barriers use this stack's line-up, HSE06 edges for the channel, and dielectric-dependent PBE0 edges for the vibrating glass. The channel is two mirrored halves, whose backs are capped with hydrogen and face each other across a gap.", "check_against_measurements": {"summary": "Barriers for holes were compared with 18 photoemission values from three groups, mostly of simple oxides on GaN. A change of insulator within one group's values was 0.63 eV off, against 1.03 eV for predicting no change, but among the metal oxides alone it was hardly better than predicting no change. Barriers for electrons failed the same check (1.6 eV off, no better than no change), and oxynitrides, the interface's own dipole and the other properties are unchecked.", "properties": {"barrier for holes": {"bar": "missed, with an error in a change of 0.63 eV, where 0.5 was allowed and predicting no change gives 1.03", "least_change_taken_as_resolved": "0.65 eV"}}, "failed": {"barrier for electrons": "an error in a change of 1.63 eV, against a bar of 0.50 and 1.60 for predicting no change"}}, "known_limit": "Against 12 measured cases on GaN and SiC, ten of this method's conduction edges were within about 0.8 eV, as often high as low. MgO's was about 3 eV too low, and that of an oxide of Al and Ti 1.5 eV too high. So a change in the barrier for electrons between insulators was no better than predicting none.", "caveats": ["By our own rule, a cell is partly crystallised if its cations' strongest Bragg peak is over half a perfect crystal's. Glassy ones have 0.15 to 0.4 of it, and some lie between.", "The hybrid's gaps of these glasses can miss those of real films by about 2 eV either way. Silica's is 9.9 eV against a measured 8.9 (Afanas'ev and Stesmans, 2000), and MgO's barriers on GaN are 2.3 eV for holes and 0.1 for electrons, against a measured 1.2 and 2.8 (Supardan and colleagues, 2019)."], "quench_ps": 13.8, "partly_crystallised": false, "strongest_bragg_peak_of_the_cations": 0.32, "barriers_ev": {"electrons": 1.101, "holes": 0.053}, "r2scan_gap_at_one_k_point_ev": 1.503, "largest_force_left_ev_angstrom": 0.064, "structure_from_learned_potential": {"lattice_angstrom": [[9.567, 5.524, 0.0], [-9.567, 5.524, 0.0], [0.0, 0.0, 45.47]], "sites_fractional": [["Ga", 0.9975, 0.5028, 0.6186], ["Ga", 0.1674, 0.8353, 0.6205], ["Ga", 0.9942, 0.9967, 0.6079], ["Ga", 0.1565, 0.3286, 0.6139], ["Ga", 0.3318, 0.6584, 0.6174], ["Ga", 0.3256, 0.1707, 0.62], ["Ga", 0.5025, 0.5017, 0.6173], ["Ga", 0.6651, 0.8367, 0.6181], ["Ga", 0.4889, 0.9893, 0.6161], ["Ga", 0.6536, 0.3185, 0.6179], ["Ga", 0.8217, 0.656, 0.617], ["Ga", 0.83, 0.1687, 0.6164], ["N", 0.166, 0.6686, 0.6045], ["N", 0.3265, 0.0016, 0.604], ["N", 0.1612, 0.1636, 0.601], ["N", 0.3312, 0.4925, 0.6026], ["N", 0.4953, 0.8267, 0.6025], ["N", 0.4946, 0.3317, 0.6032], ["N", 0.6645, 0.6691, 0.6027], ["N", 0.8311, 0.0032, 0.6014], ["N", 0.658, 0.1567, 0.6026], ["N", 0.8249, 0.4908, 0.604], ["N", 0.9949, 0.8267, 0.6047], ["N", 0.9935, 0.3368, 0.6019], ["Ga", 0.1669, 0.667, 0.5609], ["Ga", 0.3322, 0.0006, 0.5609], ["Ga", 0.1688, 0.1681, 0.5585], ["Ga", 0.3342, 0.4999, 0.5598], ["Ga", 0.4993, 0.8324, 0.56], ["Ga", 0.4993, 0.3332, 0.5605], ["Ga", 0.666, 0.667, 0.56], ["Ga", 0.8308, 0.0005, 0.5586], ["Ga", 0.6652, 0.1656, 0.5599], ["Ga", 0.8322, 0.4976, 0.5606], ["Ga", 0.0001, 0.8301, 0.5596], ["Ga", 0.9987, 0.3342, 0.5595], ["N", 0.0, 0.5, 0.5459], ["N", 0.1667, 0.8333, 0.5459], ["N", 0.0, 0.0, 0.5459], ["N", 0.1667, 0.3333, 0.5459], ["N", 0.3333, 0.6667, 0.5459], ["N", 0.3333, 0.1667, 0.5459], ["N", 0.5, 0.5, 0.5459], ["N", 0.6667, 0.8333, 0.5459], ["N", 0.5, 0.0, 0.5459], ["N", 0.6667, 0.3333, 0.5459], ["N", 0.8333, 0.6667, 0.5459], ["N", 0.8333, 0.1667, 0.5459], ["Ga", 0.0, 0.5, 0.5028], ["Ga", 0.1667, 0.8333, 0.5028], ["Ga", 0.0, 0.0, 0.5028], ["Ga", 0.1667, 0.3333, 0.5028], ["Ga", 0.3333, 0.6667, 0.5028], ["Ga", 0.3333, 0.1667, 0.5028], ["Ga", 0.5, 0.5, 0.5028], ["Ga", 0.6667, 0.8333, 0.5028], ["Ga", 0.5, 0.0, 0.5028], ["Ga", 0.6667, 0.3333, 0.5028], ["Ga", 0.8333, 0.6667, 0.5028], ["Ga", 0.8333, 0.1667, 0.5028], ["N", 0.1667, 0.6667, 0.4887], ["N", 0.3333, 1.0, 0.4887], ["N", 0.1667, 0.1667, 0.4887], ["N", 0.3333, 0.5, 0.4887], ["N", 0.5, 0.8333, 0.4887], ["N", 0.5, 0.3333, 0.4887], ["N", 0.6667, 0.6667, 0.4887], ["N", 0.8333, 1.0, 0.4887], ["N", 0.6667, 0.1667, 0.4887], ["N", 0.8333, 0.5, 0.4887], ["N", 0.0, 0.8333, 0.4887], ["N", 1.0, 0.3333, 0.4887], ["Ga", 0.1667, 0.6667, 0.4457], ["Ga", 0.3333, 1.0, 0.4457], ["Ga", 0.1667, 0.1667, 0.4457], ["Ga", 0.3333, 0.5, 0.4457], ["Ga", 0.5, 0.8333, 0.4457], ["Ga", 0.5, 0.3333, 0.4457], ["Ga", 0.6667, 0.6667, 0.4457], ["Ga", 0.8333, 1.0, 0.4457], ["Ga", 0.6667, 0.1667, 0.4457], ["Ga", 0.8333, 0.5, 0.4457], ["Ga", 0.0, 0.8333, 0.4457], ["Ga", 1.0, 0.3333, 0.4457], ["N", 0.0, 0.5, 0.4316], ["N", 0.1667, 0.8333, 0.4316], ["N", 0.0, 0.0, 0.4316], ["N", 0.1667, 0.3333, 0.4316], ["N", 0.3333, 0.6667, 0.4316], ["N", 0.3333, 0.1667, 0.4316], ["N", 0.5, 0.5, 0.4316], ["N", 0.6667, 0.8333, 0.4316], ["N", 0.5, 0.0, 0.4316], ["N", 0.6667, 0.3333, 0.4316], ["N", 0.8333, 0.6667, 0.4316], ["N", 0.8333, 0.1667, 0.4316], ["Ga", 0.0, 0.5, 0.3886], ["Ga", 0.1667, 0.8333, 0.3886], ["Ga", 0.0, 0.0, 0.3886], ["Ga", 0.1667, 0.3333, 0.3886], ["Ga", 0.3333, 0.6667, 0.3886], ["Ga", 0.3333, 0.1667, 0.3886], ["Ga", 0.5, 0.5, 0.3886], ["Ga", 0.6667, 0.8333, 0.3886], ["Ga", 0.5, 0.0, 0.3886], ["Ga", 0.6667, 0.3333, 0.3886], ["Ga", 0.8333, 0.6667, 0.3886], ["Ga", 0.8333, 0.1667, 0.3886], ["N", 0.1667, 0.6667, 0.3745], ["N", 0.3333, 1.0, 0.3745], ["N", 0.1667, 0.1667, 0.3745], ["N", 0.3333, 0.5, 0.3745], ["N", 0.5, 0.8333, 0.3745], ["N", 0.5, 0.3333, 0.3745], ["N", 0.6667, 0.6667, 0.3745], ["N", 0.8333, 1.0, 0.3745], ["N", 0.6667, 0.1667, 0.3745], ["N", 0.8333, 0.5, 0.3745], ["N", 0.0, 0.8333, 0.3745], ["N", 1.0, 0.3333, 0.3745], ["H", 0.3333, 1.0, 0.3521], ["H", 0.1667, 0.1667, 0.3521], ["H", 0.3333, 0.5, 0.3521], ["H", 0.5, 0.8333, 0.3521], ["H", 0.6667, 0.6667, 0.3521], ["H", 0.6667, 0.1667, 0.3521], ["H", 0.8333, 0.5, 0.3521], ["H", 0.0, 0.8333, 0.3521], ["H", 1.0, 0.3333, 0.3521], ["Ga", 0.0066, 0.5025, 0.997], ["Ga", 0.1653, 0.8306, 0.9983], ["Ga", 0.0008, 0.0081, 0.9993], ["Ga", 0.1669, 0.3397, 0.0082], ["Ga", 0.3425, 0.6799, 0.999], ["Ga", 0.3338, 0.174, 0.9979], ["Ga", 0.4975, 0.4988, 0.9999], ["Ga", 0.6664, 0.8361, 0.0005], ["Ga", 0.4973, 0.0122, 0.0025], ["Ga", 0.6713, 0.3425, 0.9996], ["Ga", 0.8326, 0.6692, 0.0091], ["Ga", 0.8262, 0.1615, 0.0001], ["N", 0.1692, 0.6683, 0.014], ["N", 0.3237, 0.0033, 0.014], ["N", 0.1683, 0.1717, 0.0142], ["N", 0.3351, 0.5064, 0.0146], ["N", 0.5069, 0.8471, 0.0153], ["N", 0.4999, 0.3342, 0.0139], ["N", 0.663, 0.6665, 0.0147], ["N", 0.834, 0.0001, 0.0148], ["N", 0.6692, 0.1769, 0.0149], ["N", 0.8408, 0.5056, 0.0149], ["N", 0.0009, 0.8392, 0.0132], ["N", 0.9952, 0.3316, 0.014], ["Ga", 0.167, 0.6667, 0.0564], ["Ga", 0.3317, 0.0003, 0.0569], ["Ga", 0.1676, 0.1658, 0.0578], ["Ga", 0.3353, 0.5029, 0.058], ["Ga", 0.5007, 0.8351, 0.0575], ["Ga", 0.4999, 0.3326, 0.0567], ["Ga", 0.6643, 0.6668, 0.0583], ["Ga", 0.8333, 0.0, 0.0572], ["Ga", 0.667, 0.1679, 0.0574], ["Ga", 0.8344, 0.4982, 0.058], ["Ga", 0.0031, 0.8363, 0.0576], ["Ga", 0.9972, 0.3332, 0.0577], ["N", 0.0, 0.5, 0.0712], ["N", 0.1667, 0.8333, 0.0712], ["N", 0.0, 0.0, 0.0712], ["N", 0.1667, 0.3333, 0.0712], ["N", 0.3333, 0.6667, 0.0712], ["N", 0.3333, 0.1667, 0.0712], ["N", 0.5, 0.5, 0.0712], ["N", 0.6667, 0.8333, 0.0712], ["N", 0.5, 0.0, 0.0712], ["N", 0.6667, 0.3333, 0.0712], ["N", 0.8333, 0.6667, 0.0712], ["N", 0.8333, 0.1667, 0.0712], ["Ga", 0.0, 0.5, 0.1142], ["Ga", 0.1667, 0.8333, 0.1142], ["Ga", 0.0, 0.0, 0.1142], ["Ga", 0.1667, 0.3333, 0.1142], ["Ga", 0.3333, 0.6667, 0.1142], ["Ga", 0.3333, 0.1667, 0.1142], ["Ga", 0.5, 0.5, 0.1142], ["Ga", 0.6667, 0.8333, 0.1142], ["Ga", 0.5, 0.0, 0.1142], ["Ga", 0.6667, 0.3333, 0.1142], ["Ga", 0.8333, 0.6667, 0.1142], ["Ga", 0.8333, 0.1667, 0.1142], ["N", 0.1667, 0.6667, 0.1283], ["N", 0.3333, 1.0, 0.1283], ["N", 0.1667, 0.1667, 0.1283], ["N", 0.3333, 0.5, 0.1283], ["N", 0.5, 0.8333, 0.1283], ["N", 0.5, 0.3333, 0.1283], ["N", 0.6667, 0.6667, 0.1283], ["N", 0.8333, 1.0, 0.1283], ["N", 0.6667, 0.1667, 0.1283], ["N", 0.8333, 0.5, 0.1283], ["N", 0.0, 0.8333, 0.1283], ["N", 1.0, 0.3333, 0.1283], ["Ga", 0.1667, 0.6667, 0.1714], ["Ga", 0.3333, 1.0, 0.1714], ["Ga", 0.1667, 0.1667, 0.1714], ["Ga", 0.3333, 0.5, 0.1714], ["Ga", 0.5, 0.8333, 0.1714], ["Ga", 0.5, 0.3333, 0.1714], ["Ga", 0.6667, 0.6667, 0.1714], ["Ga", 0.8333, 1.0, 0.1714], ["Ga", 0.6667, 0.1667, 0.1714], ["Ga", 0.8333, 0.5, 0.1714], ["Ga", 0.0, 0.8333, 0.1714], ["Ga", 1.0, 0.3333, 0.1714], ["N", 0.0, 0.5, 0.1854], ["N", 0.1667, 0.8333, 0.1854], ["N", 0.0, 0.0, 0.1854], ["N", 0.1667, 0.3333, 0.1854], ["N", 0.3333, 0.6667, 0.1854], ["N", 0.3333, 0.1667, 0.1854], ["N", 0.5, 0.5, 0.1854], ["N", 0.6667, 0.8333, 0.1854], ["N", 0.5, 0.0, 0.1854], ["N", 0.6667, 0.3333, 0.1854], ["N", 0.8333, 0.6667, 0.1854], ["N", 0.8333, 0.1667, 0.1854], ["Ga", 0.0, 0.5, 0.2285], ["Ga", 0.1667, 0.8333, 0.2285], ["Ga", 0.0, 0.0, 0.2285], ["Ga", 0.1667, 0.3333, 0.2285], ["Ga", 0.3333, 0.6667, 0.2285], ["Ga", 0.3333, 0.1667, 0.2285], ["Ga", 0.5, 0.5, 0.2285], ["Ga", 0.6667, 0.8333, 0.2285], ["Ga", 0.5, 0.0, 0.2285], ["Ga", 0.6667, 0.3333, 0.2285], ["Ga", 0.8333, 0.6667, 0.2285], ["Ga", 0.8333, 0.1667, 0.2285], ["N", 0.1667, 0.6667, 0.2426], ["N", 0.3333, 1.0, 0.2426], ["N", 0.1667, 0.1667, 0.2426], ["N", 0.3333, 0.5, 0.2426], ["N", 0.5, 0.8333, 0.2426], ["N", 0.5, 0.3333, 0.2426], ["N", 0.6667, 0.6667, 0.2426], ["N", 0.8333, 1.0, 0.2426], ["N", 0.6667, 0.1667, 0.2426], ["N", 0.8333, 0.5, 0.2426], ["N", 0.0, 0.8333, 0.2426], ["N", 1.0, 0.3333, 0.2426], ["H", 0.3333, 1.0, 0.265], ["H", 0.1667, 0.1667, 0.265], ["H", 0.3333, 0.5, 0.265], ["H", 0.5, 0.8333, 0.265], ["H", 0.6667, 0.6667, 0.265], ["H", 0.6667, 0.1667, 0.265], ["H", 0.8333, 0.5, 0.265], ["H", 0.0, 0.8333, 0.265], ["H", 1.0, 0.3333, 0.265], ["O", 0.3308, 0.6207, 0.6568], ["N", 0.9221, 0.3324, 0.7261], ["O", 0.7407, 0.851, 0.7755], ["O", 0.7548, 0.0051, 0.7217], ["O", 0.4549, 0.1823, 0.9009], ["N", 0.7836, 0.4127, 0.9026], ["Y", 0.099, 0.045, 0.6868], ["Lu", 0.8683, 0.2883, 0.9298], ["O", 0.0931, 0.2089, 0.7092], ["Lu", 0.0893, 0.5265, 0.7449], ["O", 0.4438, 0.6865, 0.7768], ["N", 0.0084, 0.4924, 0.9563], ["Lu", 0.2095, 0.6577, 0.9339], ["O", 0.3716, 0.8769, 0.9122], ["N", 0.3883, 0.7136, 0.9601], ["N", 0.9547, 0.1536, 0.7895], ["O", 0.3237, 0.1974, 0.9564], ["Lu", 0.8485, 0.9108, 0.9296], ["O", 0.7534, 0.6308, 0.7983], ["Lu", 0.1479, 0.1885, 0.9267], ["Y", 0.9732, 0.6543, 0.806], ["O", 0.2603, 0.2898, 0.8859], ["O", 0.2455, 0.9208, 0.8535], ["Lu", 0.4999, 0.6459, 0.9323], ["Y", 0.7256, 0.9888, 0.8692], ["Lu", 0.2965, 0.1344, 0.8654], ["O", 0.3282, 0.6141, 0.8995], ["Y", 0.4545, 0.0427, 0.811], ["O", 0.7978, 0.6266, 0.6575], ["O", 0.0509, 0.3111, 0.9111], ["Lu", 0.849, 0.2758, 0.8062], ["O", 0.9068, 0.6785, 0.8533], ["O", 0.3318, 0.0467, 0.7755], ["Y", 0.7807, 0.6804, 0.7501], ["O", 0.6163, 0.4173, 0.761], ["O", 0.9984, 0.8351, 0.7758], ["N", 0.7008, 0.8779, 0.6577], ["O", 0.1232, 0.3053, 0.6533], ["O", 0.5253, 0.5184, 0.6593], ["Y", 0.6576, 0.0201, 0.6811], ["Y", 0.6381, 0.2275, 0.8731], ["Lu", 0.5849, 0.8472, 0.7444], ["O", 0.6497, 0.185, 0.7865], ["O", 0.013, 0.0365, 0.9594], ["O", 0.598, 0.6765, 0.7262], ["Y", 0.5742, 0.9523, 0.9391], ["O", 0.0731, 0.6688, 0.8996], ["Lu", 0.9422, 0.5062, 0.8672], ["O", 0.9134, 0.8229, 0.7053], ["O", 0.7784, 0.4008, 0.8343], ["O", 0.6932, 0.1087, 0.9051], ["O", 0.6037, 0.2673, 0.6571], ["O", 0.1146, 0.1075, 0.8356], ["Lu", 0.6121, 0.4148, 0.6864], ["Lu", 0.3386, 0.7952, 0.8686], ["O", 0.697, 0.3989, 0.961], ["Lu", 0.0513, 0.2318, 0.8664], ["Lu", 0.4078, 0.0895, 0.6806], ["O", 0.2527, 0.0405, 0.7169], ["Lu", 0.7051, 0.728, 0.6823], ["O", 0.911, 0.465, 0.7789], ["Y", 0.3116, 0.4168, 0.678], ["O", 0.8582, 0.2207, 0.8526], ["O", 0.7933, 0.5283, 0.7154], ["O", 0.4907, 0.4897, 0.9601], ["O", 0.4872, 0.0551, 0.9636], ["Lu", 0.0585, 0.8328, 0.8812], ["O", 0.8242, 0.19, 0.6566], ["Y", 0.7163, 0.6625, 0.8735], ["O", 0.2568, 0.5381, 0.7141], ["Y", 0.607, 0.4076, 0.8083], ["O", 0.365, 0.3418, 0.7788], ["O", 0.7885, 0.1233, 0.9609], ["O", 0.4597, 0.8847, 0.7139], ["Y", 0.5979, 0.7104, 0.8105], ["O", 0.7694, 0.8532, 0.8401], ["Lu", 0.7415, 0.3381, 0.7434], ["O", 0.8697, 0.749, 0.9119], ["O", 0.4555, 0.9516, 0.6567], ["O", 0.1188, 0.6211, 0.8383], ["O", 0.9348, 0.0463, 0.8935], ["O", 0.6496, 0.8166, 0.9018], ["Lu", 0.3715, 0.4997, 0.8678], ["O", 0.4193, 0.6926, 0.8396], ["Lu", 0.2972, 0.7437, 0.6863], ["Lu", 0.9376, 0.1582, 0.7406], ["O", 0.1766, 0.713, 0.7798], ["O", 0.1625, 0.8369, 0.6623], ["O", 0.0044, 0.5189, 0.66], ["O", 0.1952, 0.4067, 0.8364], ["O", 0.5603, 0.2224, 0.7146], ["Lu", 0.3117, 0.0066, 0.9349], ["O", 0.1265, 0.7067, 0.7186], ["O", 0.6771, 0.8238, 0.96], ["O", 0.1548, 0.8166, 0.9577], ["O", 0.5362, 0.9852, 0.8508], ["N", 0.2955, 0.1776, 0.6606], ["Lu", 0.9222, 0.9518, 0.8038], ["O", 0.4233, 0.3831, 0.7146], ["O", 0.5476, 0.5292, 0.8402], ["O", 0.1855, 0.4444, 0.7739], ["O", 0.5396, 0.5144, 0.9012], ["Lu", 0.2532, 0.6037, 0.8071], ["Lu", 0.5315, 0.3564, 0.9311], ["Lu", 0.9712, 0.6708, 0.6853], ["O", 0.4759, 0.2141, 0.8368], ["Lu", 0.409, 0.2263, 0.7455], ["O", 0.1655, 0.0216, 0.9057], ["Lu", 0.9886, 0.339, 0.6804], ["Lu", 0.1808, 0.8753, 0.751], ["Y", 0.884, 0.5787, 0.9363], ["Lu", 0.1756, 0.2744, 0.8011], ["Lu", 0.3815, 0.5044, 0.747]]}, "structure_after_r2scan": {"lattice_angstrom": [[9.567, 5.524, 0.0], [-9.567, 5.524, 0.0], [0.0, 0.0, 45.47]], "sites_fractional": [["Ga", 0.9979, 0.5019, 0.6172], ["Ga", 0.17, 0.8338, 0.6204], ["Ga", 0.9954, 0.997, 0.609], ["Ga", 0.1587, 0.3277, 0.6142], ["Ga", 0.3321, 0.6561, 0.6175], ["Ga", 0.3266, 0.1683, 0.6195], ["Ga", 0.504, 0.5005, 0.6179], ["Ga", 0.6667, 0.8354, 0.6181], ["Ga", 0.4924, 0.9882, 0.6163], ["Ga", 0.6551, 0.3195, 0.6173], ["Ga", 0.8241, 0.6561, 0.6171], ["Ga", 0.8301, 0.1672, 0.6158], ["N", 0.1674, 0.6675, 0.6039], ["N", 0.3297, 0.9998, 0.6039], ["N", 0.1621, 0.1629, 0.601], ["N", 0.3328, 0.4913, 0.6025], ["N", 0.4962, 0.8249, 0.6025], ["N", 0.4956, 0.3314, 0.603], ["N", 0.6659, 0.6676, 0.6028], ["N", 0.832, 0.0023, 0.6013], ["N", 0.659, 0.1568, 0.6023], ["N", 0.8257, 0.491, 0.6034], ["N", 0.9971, 0.8272, 0.6048], ["N", 0.9953, 0.3354, 0.6019], ["Ga", 0.1674, 0.6672, 0.5609], ["Ga", 0.3328, 0.0004, 0.561], ["Ga", 0.1685, 0.1679, 0.5587], ["Ga", 0.3345, 0.4996, 0.56], ["Ga", 0.4994, 0.8322, 0.5602], ["Ga", 0.4993, 0.3334, 0.5606], ["Ga", 0.6659, 0.6666, 0.5603], ["Ga", 0.8313, 0.0004, 0.5588], ["Ga", 0.6651, 0.1654, 0.5599], ["Ga", 0.832, 0.4978, 0.5604], ["Ga", 0.0002, 0.8304, 0.56], ["Ga", 0.9992, 0.3341, 0.5596], ["N", 0.0, 0.5, 0.5459], ["N", 0.1667, 0.8333, 0.5459], ["N", 0.0, 0.0, 0.5459], ["N", 0.1667, 0.3333, 0.5459], ["N", 0.3333, 0.6667, 0.5459], ["N", 0.3333, 0.1667, 0.5459], ["N", 0.5, 0.5, 0.5459], ["N", 0.6667, 0.8333, 0.5459], ["N", 0.5, 0.0, 0.5459], ["N", 0.6667, 0.3333, 0.5459], ["N", 0.8333, 0.6667, 0.5459], ["N", 0.8333, 0.1667, 0.5459], ["Ga", 0.0, 0.5, 0.5028], ["Ga", 0.1667, 0.8333, 0.5028], ["Ga", 0.0, 0.0, 0.5028], ["Ga", 0.1667, 0.3333, 0.5028], ["Ga", 0.3333, 0.6667, 0.5028], ["Ga", 0.3333, 0.1667, 0.5028], ["Ga", 0.5, 0.5, 0.5028], ["Ga", 0.6667, 0.8333, 0.5028], ["Ga", 0.5, 0.0, 0.5028], ["Ga", 0.6667, 0.3333, 0.5028], ["Ga", 0.8333, 0.6667, 0.5028], ["Ga", 0.8333, 0.1667, 0.5028], ["N", 0.1667, 0.6667, 0.4887], ["N", 0.3333, 1.0, 0.4887], ["N", 0.1667, 0.1667, 0.4887], ["N", 0.3333, 0.5, 0.4887], ["N", 0.5, 0.8333, 0.4887], ["N", 0.5, 0.3333, 0.4887], ["N", 0.6667, 0.6667, 0.4887], ["N", 0.8333, 1.0, 0.4887], ["N", 0.6667, 0.1667, 0.4887], ["N", 0.8333, 0.5, 0.4887], ["N", 0.0, 0.8333, 0.4887], ["N", 1.0, 0.3333, 0.4887], ["Ga", 0.1667, 0.6667, 0.4457], ["Ga", 0.3333, 1.0, 0.4457], ["Ga", 0.1667, 0.1667, 0.4457], ["Ga", 0.3333, 0.5, 0.4457], ["Ga", 0.5, 0.8333, 0.4457], ["Ga", 0.5, 0.3333, 0.4457], ["Ga", 0.6667, 0.6667, 0.4457], ["Ga", 0.8333, 1.0, 0.4457], ["Ga", 0.6667, 0.1667, 0.4457], ["Ga", 0.8333, 0.5, 0.4457], ["Ga", 0.0, 0.8333, 0.4457], ["Ga", 1.0, 0.3333, 0.4457], ["N", 0.0, 0.5, 0.4316], ["N", 0.1667, 0.8333, 0.4316], ["N", 0.0, 0.0, 0.4316], ["N", 0.1667, 0.3333, 0.4316], ["N", 0.3333, 0.6667, 0.4316], ["N", 0.3333, 0.1667, 0.4316], ["N", 0.5, 0.5, 0.4316], ["N", 0.6667, 0.8333, 0.4316], ["N", 0.5, 0.0, 0.4316], ["N", 0.6667, 0.3333, 0.4316], ["N", 0.8333, 0.6667, 0.4316], ["N", 0.8333, 0.1667, 0.4316], ["Ga", 0.0, 0.5, 0.3886], ["Ga", 0.1667, 0.8333, 0.3886], ["Ga", 0.0, 0.0, 0.3886], ["Ga", 0.1667, 0.3333, 0.3886], ["Ga", 0.3333, 0.6667, 0.3886], ["Ga", 0.3333, 0.1667, 0.3886], ["Ga", 0.5, 0.5, 0.3886], ["Ga", 0.6667, 0.8333, 0.3886], ["Ga", 0.5, 0.0, 0.3886], ["Ga", 0.6667, 0.3333, 0.3886], ["Ga", 0.8333, 0.6667, 0.3886], ["Ga", 0.8333, 0.1667, 0.3886], ["N", 0.1667, 0.6667, 0.3745], ["N", 0.3333, 1.0, 0.3745], ["N", 0.1667, 0.1667, 0.3745], ["N", 0.3333, 0.5, 0.3745], ["N", 0.5, 0.8333, 0.3745], ["N", 0.5, 0.3333, 0.3745], ["N", 0.6667, 0.6667, 0.3745], ["N", 0.8333, 1.0, 0.3745], ["N", 0.6667, 0.1667, 0.3745], ["N", 0.8333, 0.5, 0.3745], ["N", 0.0, 0.8333, 0.3745], ["N", 1.0, 0.3333, 0.3745], ["H", 0.3333, 1.0, 0.3521], ["H", 0.1667, 0.1667, 0.3521], ["H", 0.3333, 0.5, 0.3521], ["H", 0.5, 0.8333, 0.3521], ["H", 0.6667, 0.6667, 0.3521], ["H", 0.6667, 0.1667, 0.3521], ["H", 0.8333, 0.5, 0.3521], ["H", 0.0, 0.8333, 0.3521], ["H", 1.0, 0.3333, 0.3521], ["Ga", 0.0115, 0.5014, 0.9967], ["Ga", 0.1687, 0.8287, 0.9978], ["Ga", 0.004, 0.0076, 0.9991], ["Ga", 0.1693, 0.3391, 0.0075], ["Ga", 0.3479, 0.6799, 0.9984], ["Ga", 0.3371, 0.1728, 0.9975], ["Ga", 0.4981, 0.4965, 0.9993], ["Ga", 0.6706, 0.835, 0.0], ["Ga", 0.502, 0.0123, 0.002], ["Ga", 0.6756, 0.3444, 0.9995], ["Ga", 0.8341, 0.6672, 0.0085], ["Ga", 0.8299, 0.1617, 0.0001], ["N", 0.1737, 0.6681, 0.0138], ["N", 0.3276, 0.0024, 0.0136], ["N", 0.172, 0.1716, 0.014], ["N", 0.3375, 0.5053, 0.0147], ["N", 0.5121, 0.8481, 0.0151], ["N", 0.5027, 0.3335, 0.0139], ["N", 0.6644, 0.6644, 0.0145], ["N", 0.8374, 0.9995, 0.0148], ["N", 0.6726, 0.1778, 0.0148], ["N", 0.8453, 0.5058, 0.015], ["N", 0.0036, 0.8377, 0.0128], ["N", 0.998, 0.3306, 0.0143], ["Ga", 0.1675, 0.6667, 0.0561], ["Ga", 0.3321, 0.0002, 0.0564], ["Ga", 0.168, 0.166, 0.0574], ["Ga", 0.3354, 0.5029, 0.0576], ["Ga", 0.5014, 0.8354, 0.0571], ["Ga", 0.5001, 0.3326, 0.0565], ["Ga", 0.6643, 0.6665, 0.0579], ["Ga", 0.8335, 0.9999, 0.057], ["Ga", 0.6674, 0.1681, 0.0571], ["Ga", 0.835, 0.4983, 0.0577], ["Ga", 0.0032, 0.8361, 0.0571], ["Ga", 0.9977, 0.3331, 0.0575], ["N", 0.0, 0.5, 0.0712], ["N", 0.1667, 0.8333, 0.0712], ["N", 0.0, 0.0, 0.0712], ["N", 0.1667, 0.3333, 0.0712], ["N", 0.3333, 0.6667, 0.0712], ["N", 0.3333, 0.1667, 0.0712], ["N", 0.5, 0.5, 0.0712], ["N", 0.6667, 0.8333, 0.0712], ["N", 0.5, 0.0, 0.0712], ["N", 0.6667, 0.3333, 0.0712], ["N", 0.8333, 0.6667, 0.0712], ["N", 0.8333, 0.1667, 0.0712], ["Ga", 0.0, 0.5, 0.1142], ["Ga", 0.1667, 0.8333, 0.1142], ["Ga", 0.0, 0.0, 0.1142], ["Ga", 0.1667, 0.3333, 0.1142], ["Ga", 0.3333, 0.6667, 0.1142], ["Ga", 0.3333, 0.1667, 0.1142], ["Ga", 0.5, 0.5, 0.1142], ["Ga", 0.6667, 0.8333, 0.1142], ["Ga", 0.5, 0.0, 0.1142], ["Ga", 0.6667, 0.3333, 0.1142], ["Ga", 0.8333, 0.6667, 0.1142], ["Ga", 0.8333, 0.1667, 0.1142], ["N", 0.1667, 0.6667, 0.1283], ["N", 0.3333, 1.0, 0.1283], ["N", 0.1667, 0.1667, 0.1283], ["N", 0.3333, 0.5, 0.1283], ["N", 0.5, 0.8333, 0.1283], ["N", 0.5, 0.3333, 0.1283], ["N", 0.6667, 0.6667, 0.1283], ["N", 0.8333, 1.0, 0.1283], ["N", 0.6667, 0.1667, 0.1283], ["N", 0.8333, 0.5, 0.1283], ["N", 0.0, 0.8333, 0.1283], ["N", 1.0, 0.3333, 0.1283], ["Ga", 0.1667, 0.6667, 0.1714], ["Ga", 0.3333, 1.0, 0.1714], ["Ga", 0.1667, 0.1667, 0.1714], ["Ga", 0.3333, 0.5, 0.1714], ["Ga", 0.5, 0.8333, 0.1714], ["Ga", 0.5, 0.3333, 0.1714], ["Ga", 0.6667, 0.6667, 0.1714], ["Ga", 0.8333, 1.0, 0.1714], ["Ga", 0.6667, 0.1667, 0.1714], ["Ga", 0.8333, 0.5, 0.1714], ["Ga", 0.0, 0.8333, 0.1714], ["Ga", 1.0, 0.3333, 0.1714], ["N", 0.0, 0.5, 0.1854], ["N", 0.1667, 0.8333, 0.1854], ["N", 0.0, 0.0, 0.1854], ["N", 0.1667, 0.3333, 0.1854], ["N", 0.3333, 0.6667, 0.1854], ["N", 0.3333, 0.1667, 0.1854], ["N", 0.5, 0.5, 0.1854], ["N", 0.6667, 0.8333, 0.1854], ["N", 0.5, 0.0, 0.1854], ["N", 0.6667, 0.3333, 0.1854], ["N", 0.8333, 0.6667, 0.1854], ["N", 0.8333, 0.1667, 0.1854], ["Ga", 0.0, 0.5, 0.2285], ["Ga", 0.1667, 0.8333, 0.2285], ["Ga", 0.0, 0.0, 0.2285], ["Ga", 0.1667, 0.3333, 0.2285], ["Ga", 0.3333, 0.6667, 0.2285], ["Ga", 0.3333, 0.1667, 0.2285], ["Ga", 0.5, 0.5, 0.2285], ["Ga", 0.6667, 0.8333, 0.2285], ["Ga", 0.5, 0.0, 0.2285], ["Ga", 0.6667, 0.3333, 0.2285], ["Ga", 0.8333, 0.6667, 0.2285], ["Ga", 0.8333, 0.1667, 0.2285], ["N", 0.1667, 0.6667, 0.2426], ["N", 0.3333, 1.0, 0.2426], ["N", 0.1667, 0.1667, 0.2426], ["N", 0.3333, 0.5, 0.2426], ["N", 0.5, 0.8333, 0.2426], ["N", 0.5, 0.3333, 0.2426], ["N", 0.6667, 0.6667, 0.2426], ["N", 0.8333, 1.0, 0.2426], ["N", 0.6667, 0.1667, 0.2426], ["N", 0.8333, 0.5, 0.2426], ["N", 0.0, 0.8333, 0.2426], ["N", 1.0, 0.3333, 0.2426], ["H", 0.3333, 1.0, 0.265], ["H", 0.1667, 0.1667, 0.265], ["H", 0.3333, 0.5, 0.265], ["H", 0.5, 0.8333, 0.265], ["H", 0.6667, 0.6667, 0.265], ["H", 0.6667, 0.1667, 0.265], ["H", 0.8333, 0.5, 0.265], ["H", 0.0, 0.8333, 0.265], ["H", 1.0, 0.3333, 0.265], ["O", 0.3279, 0.6138, 0.6564], ["N", 0.9362, 0.3247, 0.7246], ["O", 0.7592, 0.8444, 0.7757], ["O", 0.7745, 0.9904, 0.7203], ["O", 0.47, 0.1777, 0.9009], ["N", 0.8022, 0.4061, 0.9025], ["Y", 0.1103, 0.0315, 0.6886], ["Lu", 0.888, 0.2828, 0.9285], ["O", 0.1184, 0.2013, 0.711], ["Lu", 0.107, 0.5177, 0.7445], ["O", 0.4636, 0.6777, 0.7771], ["N", 0.0192, 0.4842, 0.9563], ["Lu", 0.2211, 0.6474, 0.9335], ["O", 0.3883, 0.875, 0.9119], ["N", 0.4012, 0.712, 0.9599], ["N", 0.9699, 0.1468, 0.7887], ["O", 0.332, 0.1899, 0.956], ["Lu", 0.8641, 0.9032, 0.9291], ["O", 0.7713, 0.6241, 0.7982], ["Lu", 0.16, 0.1837, 0.9259], ["Y", 0.9895, 0.6449, 0.806], ["O", 0.2793, 0.2858, 0.8858], ["O", 0.2659, 0.916, 0.8526], ["Lu", 0.5147, 0.6452, 0.9322], ["Y", 0.7456, 0.9862, 0.869], ["Lu", 0.3123, 0.1284, 0.8649], ["O", 0.3493, 0.6139, 0.8992], ["Y", 0.4698, 0.0341, 0.8114], ["O", 0.8057, 0.6288, 0.6576], ["O", 0.0759, 0.3193, 0.9098], ["Lu", 0.865, 0.2682, 0.8056], ["O", 0.9242, 0.6718, 0.8527], ["O", 0.3521, 0.0361, 0.7751], ["Y", 0.7965, 0.671, 0.7503], ["O", 0.633, 0.415, 0.7603], ["O", 0.0161, 0.8271, 0.7755], ["N", 0.7044, 0.8748, 0.6575], ["O", 0.127, 0.3031, 0.6535], ["O", 0.5289, 0.5138, 0.6595], ["Y", 0.6678, 0.0183, 0.6828], ["Y", 0.6525, 0.2216, 0.8731], ["Lu", 0.6036, 0.838, 0.7449], ["O", 0.6649, 0.1794, 0.7865], ["O", 0.0232, 0.0366, 0.9593], ["O", 0.6134, 0.6663, 0.7263], ["Y", 0.5905, 0.9536, 0.9388], ["O", 0.0927, 0.6617, 0.8987], ["Lu", 0.9606, 0.4956, 0.8668], ["O", 0.9267, 0.8182, 0.7054], ["O", 0.7973, 0.3977, 0.8337], ["O", 0.7103, 0.1044, 0.9045], ["O", 0.608, 0.2723, 0.6562], ["O", 0.1299, 0.101, 0.8357], ["Lu", 0.6252, 0.4176, 0.6872], ["Lu", 0.3578, 0.79, 0.8686], ["O", 0.7037, 0.4133, 0.9617], ["Lu", 0.0708, 0.231, 0.8658], ["Lu", 0.4211, 0.0942, 0.6793], ["O", 0.2713, 0.0313, 0.7167], ["Lu", 0.718, 0.7315, 0.6828], ["O", 0.9276, 0.4568, 0.7782], ["Y", 0.3151, 0.4039, 0.6792], ["O", 0.8782, 0.2203, 0.8525], ["O", 0.8108, 0.5235, 0.7153], ["O", 0.4826, 0.4784, 0.9597], ["O", 0.4991, 0.0529, 0.963], ["Lu", 0.0778, 0.824, 0.8803], ["O", 0.8231, 0.186, 0.6558], ["Y", 0.7359, 0.6578, 0.8732], ["O", 0.2785, 0.5358, 0.7147], ["Y", 0.6235, 0.4003, 0.8079], ["O", 0.3804, 0.329, 0.7784], ["O", 0.7981, 0.1244, 0.9611], ["O", 0.4792, 0.878, 0.7146], ["Y", 0.6185, 0.7045, 0.8109], ["O", 0.7899, 0.8488, 0.8404], ["Lu", 0.759, 0.3336, 0.7431], ["O", 0.8893, 0.744, 0.9113], ["O", 0.4663, 0.9518, 0.657], ["O", 0.1373, 0.6157, 0.8381], ["O", 0.9531, 0.051, 0.8951], ["O", 0.6698, 0.8147, 0.9014], ["Lu", 0.3919, 0.4961, 0.8679], ["O", 0.4399, 0.6887, 0.8395], ["Lu", 0.3132, 0.7435, 0.6872], ["Lu", 0.954, 0.1519, 0.7398], ["O", 0.1933, 0.7026, 0.7791], ["O", 0.1682, 0.8332, 0.6618], ["O", 0.0002, 0.5144, 0.6582], ["O", 0.2164, 0.4023, 0.836], ["O", 0.5793, 0.2183, 0.7138], ["Lu", 0.3222, 0.999, 0.9346], ["O", 0.14, 0.698, 0.7179], ["O", 0.6919, 0.8224, 0.9599], ["O", 0.1633, 0.811, 0.9574], ["O", 0.5572, 0.9818, 0.8507], ["N", 0.2951, 0.1688, 0.6598], ["Lu", 0.9417, 0.9457, 0.8038], ["O", 0.4369, 0.3721, 0.7142], ["O", 0.567, 0.5231, 0.8403], ["O", 0.2044, 0.4372, 0.7736], ["O", 0.5593, 0.5139, 0.9015], ["Lu", 0.2726, 0.5968, 0.8071], ["Lu", 0.5365, 0.3512, 0.9311], ["Lu", 0.9816, 0.6676, 0.6853], ["O", 0.4928, 0.2076, 0.8367], ["Lu", 0.4259, 0.2156, 0.7454], ["O", 0.1781, 0.0154, 0.9048], ["Lu", 0.9892, 0.3393, 0.6783], ["Lu", 0.198, 0.8653, 0.7513], ["Y", 0.8949, 0.5711, 0.936], ["Lu", 0.1923, 0.267, 0.8006], ["Lu", 0.4003, 0.4959, 0.7472]]}, "definitions": "The barrier for holes is the channel's valence edge less the insulator's, and that for electrons is the insulator's conduction edge less the channel's. By our own rule, the glass's valence edge passes over one filled level for every 20 anions, which in oxides usually puts it 0.2 to 0.7 eV under the highest, and with nitrogen can put it further. Its conduction edge passes over up to as many empty levels that are spread over fewer than ten atoms.", "run_times": ["r²SCAN and HSE06 on the channel's crystal (4 atoms): 11 s on 16 vCPUs (Intel Xeon).", "melt, quench and vibrations of the glass with PET-MAD, 6 runs (97 atoms): 1,347 to 1,767 s each on 4 vCPUs (AMD EPYC).", "r²SCAN relaxation of the glass in the DFT code, 6 runs (97 atoms): 278 to 1,347 s each on 16 vCPUs (Intel Xeon).", "levels of the glass in the DFT code, once with HSE06 and twice with dielectric-dependent PBE0, 6 runs (97 atoms): 680 to 1,071 s each on 16 vCPUs (Intel Xeon).", "melt and quench of the insulator on the channel with PET-MAD, 10 runs (281 atoms): 1,220 to 1,820 s each on 16 vCPUs (AMD EPYC).", "r²SCAN relaxation of the stack in the DFT code, 10 runs (371 atoms): 528 to 1,780 s each on 16 vCPUs (Intel Xeon)."]}